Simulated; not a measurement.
{"formula": "KFeInH6", "space_group": "P312", "property": "effective masses", "method": {"name": "r²SCAN without spin–orbit coupling or phonons, as the bare bands' conductivity masses, averaged over each edge's carriers at 300 K", "program": "The DFT code and BoltzTraP2 26.3.1"}, "notes": ["A carrier's mass is the harmonic mean over directions.", "The distance to the next band is the least at one k-point, among the states within 0.1 eV of the edge.", "Spin–orbit coupling on its heavy atoms can change the masses markedly.", "Values are capped at 50 mₑ. A heavier mass is only rough, and the interpolation's noise can make it far too light.", "Coordinates of k are in the reciprocal axes of the conventional cell.", "The remaining notes are on the crystal's structure and ground state.", "The gap in r²SCAN is typically 20 to 30% too narrow, by our tests.", "r²SCAN puts the magnetic metals Cr, Fe and Co too low in energy beside many of their compounds, so this crystal's energy above the hull may be too high."], "caution": "Some of these results are doubtful; see the notes after them.", "values": {"electron_mass_mₑ": 1.2, "electron_masses_by_direction_mₑ": {"in the ab plane": 1.3, "along c": 1.1}, "electron_density_of_states_mass_mₑ": 2.0, "effective_density_of_conduction_states_at_300_K_per_cm3": 7e+19, "conduction_bottom_at": "near k = (0.33, 0.33, 0.45)", "distance_to_the_next_conduction_band_eV": 1.43, "hole_mass_mₑ": 12, "hole_masses_by_direction_mₑ": {"in the ab plane": 8.1, "along c": "over 50"}, "hole_density_of_states_mass_mₑ": 18, "effective_density_of_valence_states_at_300_K_per_cm3": 1.9e+21, "valence_top_at": "near k = (0.67, −0.33, 0.07)", "distance_to_the_next_valence_band_eV": 0.05}, "structure": {"cell": {"a": 4.558, "c": 5.898}, "sites": [["K", "1a", 0, 0, 0], ["Fe", "1d", "1/3", "2/3", 0.5], ["In", "1f", "2/3", "1/3", 0.5], ["H", "6l", 0.0866, 0.3883, 0.3292]], "relaxed_in": "r²SCAN", "starting_structure": "a guess, made by putting other elements into a known structure and scaling its cell"}, "ground_state": {"method": "r²SCAN", "program": "dft", "energy_above_hull_meV_per_atom": 30, "magnetic_order": "none"}, "notes_on_the_results": {"notes": ["The valence band comes within 0.02 eV of its top at a point near k = (0.33, 0.33, 0.45) too.", "Holes, whose edge lies at a point near k = (0.67, −0.33, 0.07): 8.13 mₑ in the ab plane and 210 along c, with a harmonic mean of 12.0. Their band comes within 0.02 eV of that edge at a point near k = (0.33, 0.33, 0.45), where the gap counts as direct. Their density-of-states mass, with all bands and valleys, is 18.2 mₑ. At the edge's own wavevector, the next band lies 0.25 eV lower. Among the states within 0.1 eV of the edge, that vertical distance falls to about 0.05 eV.", "The gap of these bands, 1.68 eV, is well under HSE06's with spin–orbit coupling, 3.18, but HSE06 can overstate the gaps of such compounds, so either may be the nearer."], "on_the_method": {"known_error": "We have no test on bands as narrow as its holes', whose masses depend strongly on the functional, and whose real carriers often hop as small polarons."}}, "run_times": {"this_property": ["r²SCAN single point with band energies, 4 runs (9 atoms, 81 k-points): from 4 s (bands at 2 k-points) to 17 s (bands at 198 k-points) on 4 vCPUs (Intel Xeon), summing to 44 s.", "r²SCAN single point with band energies, 2 runs (9 atoms, 81 k-points, bands at 320 k-points): 5 to 12 s each on 16 vCPUs (Intel Xeon).", "BoltzTraP2, band interpolation and Boltzmann transport (9 atoms, 4 bands, 342 irreducible k-points): 14 s on 4 vCPUs (AMD EPYC).", "Together these used 8.4 vCPU-minutes."]}}